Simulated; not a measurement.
{"series": "TiF*, on the clean faces of conductors", "what_changes": "the face", "about": "These values are gathered from the members' own records, and the series may have further members that aren't given here. A pair of members is compared in the methods that have both. The methods disagree on it if two put it in opposite orders, each by more than any stated margin, and it's otherwise too close to tell if one is within that margin. Signs are counted likewise. A percentage is null where the mean size is within the margin. Agreement between methods doesn't show that they're right.", "quantities": [{"quantity": "the energy of Ti(solid) + HF(g) → TiF* + 0.5 H2(g), in eV", "methods_and_checks": ["Plane-wave PAW DFT. rev-vdW-DF2 made the structures and vibrations, from starts that learned potentials proposed, and r²SCAN+rVV10, optB88-vdW and RPBE are single points on those structures. optB88-vdW is close kin to rev-vdW-DF2, so their agreement shows little, and RPBE has no dispersion, so it binds large fragments too weakly. A star marks what is adsorbed. Each fragment is alone in its cell on a clean face, where a film that grows is crowded and rough. Energies are electronic, with no zero-point energy unless they say so. Against 9 binding energies of H, O and small molecules on Ru, Rh and Ir, derived from measurements, the mean absolute error was 0.33 eV (29% of the mean size) in rev-vdW-DF2, 0.49 (43%) in r²SCAN+rVV10, 0.33 (29%) in optB88-vdW and 0.29 (25%) in RPBE. In rev-vdW-DF2, all of them were too strong. RPBE's error is mostly that of NH₃ and two alkanes, which it binds too weakly or not at all. In rev-vdW-DF2, 7 differences between them of over 0.2 eV (0.61 on average) were 25% off, and 100% had the right sign. So rev-vdW-DF2 missed our pass mark (0.2 eV and 25%, with differences under 50% off and 85% right in sign). Trends between faces are barely tested. No measured case had a halogen, a precursor or a large ligand, or was on Mo or a compound. In all 26 whole reactions that were checked against tabulated enthalpies (of metal halides, carbonyls and RuO₄), all four methods put the way from the gaseous precursor to the film too far uphill, by a mean 1.6 to 1.9 eV a molecule (47% to 57% of the mean size). Their spread doesn't show this error, and how it's shared among the steps is unknown."], "members": [{"member": "Al₃Ti(110)", "rev-vdW-DF2": -1.55, "r²SCAN+rVV10": -1.92, "optB88-vdW": -1.63, "RPBE": -1.61}, {"member": "C49-TiSi₂(021)", "rev-vdW-DF2": -2.69, "r²SCAN+rVV10": -2.91, "optB88-vdW": -2.74, "RPBE": -2.55}, {"member": "C54-TiSi₂(111)", "rev-vdW-DF2": -2.38, "r²SCAN+rVV10": -2.52, "optB88-vdW": -2.45, "RPBE": -2.27}, {"member": "C54-TiSi₂(131)", "rev-vdW-DF2": -2.23, "r²SCAN+rVV10": -2.51, "optB88-vdW": -2.36, "RPBE": -1.99}, {"member": "TiN(100)", "rev-vdW-DF2": -0.59, "r²SCAN+rVV10": -0.61, "optB88-vdW": -0.73, "RPBE": -0.28}, {"member": "Ti₅Si₃(0001)", "note": "It has no spin in r²SCAN+rVV10, which would make the slab a stronger magnet. Its energy includes rev-vdW-DF2's change with spin less the clean slab's, of -0.07 eV.", "rev-vdW-DF2": -2.31, "r²SCAN+rVV10": -2.45, "optB88-vdW": -2.36, "RPBE": -2.01}, {"member": "γ-TiAl(110)", "note": "It has a moment, but r²SCAN+rVV10 would make the whole slab a magnet. So that method ran without spin, and its energy includes rev-vdW-DF2's change with spin, of -0.01 eV. It has a moment in RPBE that differs from rev-vdW-DF2's by over 2 μB, so that energy may include the slab's own magnetism.", "rev-vdW-DF2": -1.64, "r²SCAN+rVV10": -1.76, "optB88-vdW": -1.74, "RPBE": -1.65}], "agreement": {"margin": 0.05, "all methods but RPBE": {"on_each_member's_sign": {"agree": 7, "disagree": 0}, "on_each_pair's_order": {"agree": 18, "disagree": 2, "too_close_to_tell": 1}}, "all methods": {"on_each_member's_sign": {"agree": 7, "disagree": 0}, "on_each_pair's_order": {"agree": 18, "disagree": 2, "too_close_to_tell": 1}}, "r²SCAN+rVV10 against rev-vdW-DF2": {"on_each_member's_sign": {"agree": 7, "disagree": 0}, "on_each_pair's_order": {"agree": 18, "disagree": 2, "too_close_to_tell": 1}, "mean_difference": -0.184, "mean_absolute_difference_as_percent_of_the_mean_size": 9.6, "mean_absolute_difference_in_changes_between_members_as_percent_of_their_mean_size": 16.8}, "optB88-vdW against rev-vdW-DF2": {"on_each_member's_sign": {"agree": 7, "disagree": 0}, "on_each_pair's_order": {"agree": 20, "disagree": 0, "too_close_to_tell": 1}, "mean_difference": -0.0886, "mean_absolute_difference_as_percent_of_the_mean_size": 4.6, "mean_absolute_difference_in_changes_between_members_as_percent_of_their_mean_size": 5.3}, "RPBE against rev-vdW-DF2": {"on_each_member's_sign": {"agree": 7, "disagree": 0}, "on_each_pair's_order": {"agree": 19, "disagree": 0, "too_close_to_tell": 2}, "mean_difference": 0.147, "mean_absolute_difference_as_percent_of_the_mean_size": 8.7, "mean_absolute_difference_in_changes_between_members_as_percent_of_their_mean_size": 21.6}}}]}